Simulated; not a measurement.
{"formula": "Tl3PaPu2Te6", "space_group": "C2/m", "property": "Bader charges", "method": {"name": "r²SCAN+rVV10, with Bader's analysis of the density", "program": "our DFT code", "known_error": "In our tests on over 100 crystals, our DFT code's and VASP's mean charges of an element differed by 0.01 e in the median, and by about 0.3 e at most, in perchlorates, where our DFT code's match a calculation with all the electrons."}, "notes": ["A Bader charge is not an oxidation state: in a salt it's usually smaller, and in an alloy it also counts how the atoms share the space.", "Our own script averages the atoms' charges, and gives any maximum of the density on a bond between two like atoms of a non-metal or metalloid to those atoms.", "Electrons between the atoms, as in an electride, count as an atom's unless the density has a maximum there.", "The values leave out spin–orbit coupling.", "The remaining notes are on the crystal's structure and ground state.", "Few compounds of Pa have been made, so a missing competing phase is likelier than usual.", "A partly filled 5f shell has several states in r²SCAN, and a calculation can end in one that is up to 0.1 eV per atom above the lowest, with another gap and another ranking of the magnetic orders. In our tests, r²SCAN's volumes for metals with moments on uranium, plutonium or americium ran from 6% too small to 15% too large.", "DFT can miss strong correlation in the 5f bands of protactinium and plutonium, so the real states at the Fermi level may be quite different.", "r²SCAN+rVV10 can give a metal moments that are too large, or that the real one lacks, and can choose the wrong order."], "caution": "The crystal's structure or ground state is in some doubt; see the notes after the results.", "structure": {"cell": {"a": 7.813, "b": 13.566, "c": 8.48, "beta": 107.99}, "sites": [["Tl", "2a", 0, 0, 0], ["Tl", "4g", 0, 0.3312, 0], ["Pa", "2d", 0, 0.5, 0.5], ["Pu", "4h", 0, 0.1667, 0.5], ["Te", "4i", 0.2482, 0, 0.7216], ["Te", "8j", 0.2358, 0.3373, 0.7194]], "relaxed_in": "r²SCAN+rVV10", "starting_structure": "a calculated one from the Alexandria database"}, "values": {"mean_charges_e": {"Tl": 0.49, "Pa": 1.86, "Pu": 1.5, "Te": -1.05}, "mean_basin_volumes_Å3": {"Tl": 32.5, "Pa": 23.8, "Pu": 24.2, "Te": 43.0}}, "ground_state": {"method": "r²SCAN+rVV10", "program": "our DFT code", "energy_above_hull_meV_per_atom": 6, "magnetic_order": "antiferromagnetic", "kind_of_order_is_decided_in_this_method": false}, "notes_on_the_results": {"notes": ["The remaining notes are on the crystal's structure and ground state.", "The ground state's moments on protactinium and plutonium are the spins alone, without the orbital moments that spin–orbit coupling brings. The real moments on protactinium and plutonium, and their order, may be quite different, and in many such metals they vanish.", "The magnetic order is undecided, since the lowest states are too close to rank with confidence."]}, "run_times": {"this_property": ["Our DFT code, r²SCAN+rVV10 single point with Bader charges (24 atoms, 120 k-points, spin-polarised): 21 min on 32 vCPUs (Intel Xeon)."]}}